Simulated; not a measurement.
{"property": "core-level binding energies and their shifts (XPS)", "surface": "bare Mo(110)", "species": "XeF2 (xenon difluoride), after a reaction on the surface. It is split into Xe (bonded to the surface's Mo) and 2 × F (bonded to the surface's Mo). Within the adsorbate 2 Xe–F bonds opened.", "structure_from": "r²SCAN+rVV10 in our DFT code relaxed it, after a search with a learned potential. That search was for the whole adsorbate and met this product on the way, so other products may lie lower, and the barrier to it wasn't calculated. In that functional it lies at -7.53 eV from the clean slab and the free adsorbate.", "series": ["Core levels of the products of the adsorption of fluorinating gases on bare Mo(110), changing the gas", "Core levels of the products of the adsorption of XeF2 on the close-packed faces of bare metals, changing the metal", "Core levels of the products of the adsorption of XeF2 on the metals, nitrides and oxides that meet in selective deposition, changing the surface"], "slab": "The slab was cut from the bulk crystal, with 4 atomic layers. The lowest 2 are held at the bulk's places. Here its cell has 64 Mo, Xe and 2 F in all, on 1.12 nm², which makes 0.89 of the added species per nm².", "definition": "A binding energy is the energy that takes one electron out of that atom's core shell, with the other electrons relaxed and the nuclei held, as in the main line of an X-ray photoelectron spectrum (XPS). It counts from the Fermi level. For a shift from a gas, the clean face's work function is added. A shift is this line less the other, so that a positive one is a higher binding energy. Its initial-state part is the change in the depth of the shell's Kohn–Sham level without a hole, and its final-state part is the rest, which is negative where the hole is better screened. Satellites, multiplets and vibrations are left out.", "method": "Plane-wave PAW DFT in VASP 6.6.1, in r²SCAN, RPBE and PBEsol, all on that one structure, with a cutoff of 450 eV, real-space projectors, Gaussian smearing of 0.15 eV, a Γ-centred 3×3 mesh, and the Coulomb kernel cut off across the vacuum. The PAW files are Mo_sv, Xe_GW and F. Each energy is the difference of two self-consistent total energies, with and without the hole (ΔSCF). The hole is spherical and has no spin, and the rest of the core is frozen. The runs have no spin. The electron goes to the Fermi level. Our own classical correction, for a charge and its mirror image with the calculated dipole, takes out the repulsion of the hole's periodic images. Charges are Bader's, from critic2, and count the hole's own. They're only a rough guide to a shift, since a hole makes its atom's basin swell, and the border between two atoms of one element moves easily. So a species' gain of Bader electrons overstates what the hole draws from the slab, most of all where its atom is bonded to the surface. A bond here is a distance within about 0.4 Å of the sum of two covalent radii.", "scale": "The calculation gives only differences, so each functional is made to match one measured line of each element, which no shift depends on: Xe 3d5/2 at 676.7 eV in Xe gas (as given by Schippers et al., 2014); F 1s at 694.31 eV in HF gas (as given by Beach, 1985); Mo 3d5/2 at 227.9 eV from the Fermi level in molybdenum (as given by the X-Ray Data Booklet).", "known_errors": "Our lab check was on faces of metals, clean and with atoms or small molecules. r²SCAN missed 19 measured shifts of the substrate's own top atoms by 0.07 eV on average, or 20% of their mean size (RPBE by 0.06 eV and PBEsol by 0.06 eV), and by 0.1 at most, and had the right sign in 15 of the 15 of 0.2 eV or more. It missed 34 binding energies by 0.20 eV on average, or 0.05% (RPBE by 0.26 eV and PBEsol by 0.27 eV), and by 0.7 at most. In a change of those from one species or surface to another it missed by 0.29 eV, or 23% of the changes' mean size. That met our own marks. It had no case like this one, with such a species on this sort of substrate, so these values' errors may be larger. On the molecules by which we chose the PAW files, r²SCAN's shifts differed on average from those of all-electron PySCF, whose whole core relaxes, by 0.04 eV for Xe (1%; 2 molecules; 0.05 eV in the final-state part alone), 0.03 eV for F (3%; 8 molecules; 0.01 eV in the final-state part alone) and 0.17 eV for Mo (3%; 4 molecules; 0.04 eV in the final-state part alone). In tests on Al, Cu or Ru, a line moved by 0.02 eV on average and 0.07 at most with the holes twice as far apart, at the same coverage (6 holes, in PBEsol); by 0.01 eV on average and 0.02 at most with a finer k-mesh (6 holes, in PBEsol); by 0.04 eV on average and 0.14 at most with a cutoff of 600 eV and exact projectors (6 holes, in r²SCAN). At the top of a tall species the holes' distance moved one by 0.11 eV. No thicker slab of a metal was tested. No shift of a surface species from a free molecule was checked against measurements, and such a one also has the error of the face's vacuum level. The lines are for this coverage, and include the field of the species in the other cells. In three PBEsol tests outside metals, a quarter of the coverage moved a line by 0.14 to 0.37 eV, or 14 to 27% of the species' change to the vacuum level. A line also depends on its structure: bonds 0.02 Å shorter moved one molecule's Hf 4f by 0.22 eV.", "substrate": {"about": "Its own lines are of a hole in a supercell of 64 atoms of the bulk crystal, at the slab's calculated lattice. The scales' crystals have lattices of their own, so even a pure metal's line can differ a little from the one that sets its scale.", "binding_energy_eV": {"Mo 3d5/2": {"r²SCAN": 227.9, "RPBE": 227.9, "PBEsol": 227.9}}, "clean_face's_work_function_eV": {"r²SCAN": 4.63, "RPBE": 4.45, "PBEsol": 4.74}, "work_function_with_the_species_in_r²SCAN_eV": 4.24}, "lines": [{"line": "Xe 3d5/2", "atom": "Xe1", "which_is": "Xe, bonded to Mo of the surface", "atoms_like_it_with_itself": 1, "bond_lengths_ang": {"surface Mo": [3.21]}, "height_over_the_clean_face's_outermost_heavy_atom_ang": 3.2, "binding_energy_eV": {"r²SCAN": 670.6, "RPBE": 670.6, "PBEsol": 670.43}, "shifts": [{"from": "free XeF2's Xe bonded to 2 F", "eV": {"r²SCAN": -4.39, "RPBE": -4.43, "PBEsol": -4.3}, "initial-state_part_in_r²SCAN_eV": -2.0, "final-state_part_in_r²SCAN_eV": -2.39}], "in_r²SCAN": {"bader_charge_without_and_with_the_hole_e": [0.02, 0.78], "species'_gain_of_bader_electrons_with_the_hole": 0.3, "correction_for_the_hole's_images_already_included_eV": -0.08}}, {"line": "F 1s", "atom": "F2", "which_is": "F, bonded to 3 Mo of the surface", "atoms_like_it_with_itself": 2, "bond_lengths_ang": {"surface Mo": [2.13, 2.28, 2.33]}, "height_over_the_clean_face's_outermost_heavy_atom_ang": 1.5, "binding_energy_eV": {"r²SCAN": 684.69, "RPBE": 684.63, "PBEsol": 684.76}, "shifts": [{"from": "free XeF2's F bonded to Xe", "eV": {"r²SCAN": -2.02, "RPBE": -2.2, "PBEsol": -1.97}, "initial-state_part_in_r²SCAN_eV": 0.96, "final-state_part_in_r²SCAN_eV": -2.98}], "in_r²SCAN": {"bader_charge_without_and_with_the_hole_e": [-0.76, -0.09], "species'_gain_of_bader_electrons_with_the_hole": 0.35, "correction_for_the_hole's_images_already_included_eV": 0.0}}, {"line": "Mo 3d5/2", "atom": "Mo3", "which_is": "surface Mo bonded to 10 Mo, and to Xe of the species", "atoms_like_it_with_itself": 1, "bond_lengths_ang": {"Mo": "2.65 to 3.16", "species Xe": [3.21]}, "height_over_the_clean_face's_outermost_heavy_atom_ang": 0.0, "binding_energy_eV": {"r²SCAN": 227.62, "RPBE": 227.61, "PBEsol": 227.63}, "shifts": [{"from": "the substrate's own line", "eV": {"r²SCAN": -0.28, "RPBE": -0.28, "PBEsol": -0.27}, "initial-state_part_in_r²SCAN_eV": -0.12, "final-state_part_in_r²SCAN_eV": -0.16}], "in_r²SCAN": {"bader_charge_without_and_with_the_hole_e": [0.01, -0.41], "correction_for_the_hole's_images_already_included_eV": 0.0}}, {"line": "Mo 3d5/2", "atom": "Mo4", "which_is": "surface Mo bonded to 10 Mo, and to F of the species", "atoms_like_it_with_itself": 6, "bond_lengths_ang": {"Mo": "2.56 to 3.15", "species F": [2.33]}, "height_over_the_clean_face's_outermost_heavy_atom_ang": 0.0, "binding_energy_eV": {"r²SCAN": 227.8, "RPBE": 227.77, "PBEsol": 227.78}, "shifts": [{"from": "the substrate's own line", "eV": {"r²SCAN": -0.1, "RPBE": -0.12, "PBEsol": -0.11}, "initial-state_part_in_r²SCAN_eV": 0.07, "final-state_part_in_r²SCAN_eV": -0.17}], "in_r²SCAN": {"bader_charge_without_and_with_the_hole_e": [0.13, -0.28], "correction_for_the_hole's_images_already_included_eV": 0.0}}], "agreement_of_the_functionals": {"shifts_whose_sign_they_agree_on": 4, "shifts_whose_sign_they_disagree_on": 0, "their_mean_span": "0.10 eV, or 6% of the shifts' mean size"}, "clean_face's_top_atoms'_binding_energies_in_r²SCAN_eV": ["Mo bonded to 10 Mo, 0.0 Å deep: 227.71", "Mo bonded to 14 Mo, 2.1 Å deep: 228.03"], "structure": {"about": "In Å, with z along the outward normal. The atoms with lines are numbered, and the rest of the species and the slab's nearest atoms follow.", "cell_ang": [[10.891, 0.0, 0.0], [-3.63, 10.268, 0.0], [0.0, 0.0, 20.0]], "atoms": ["Xe1 0.00 0.00 0.00", "F2 0.54 3.27 -1.73", "Mo3 -0.19 -0.07 -3.20", "Mo4 0.76 5.08 -3.18", "F 2.34 -1.81 -1.74", "Mo 1.80 2.39 -3.20", "Mo 3.61 -2.75 -3.19", "Mo -1.04 2.52 -3.19", "Mo 2.60 -0.05 -3.20", "Mo 0.78 -2.66 -3.19", "Mo -1.00 -1.38 -5.35", "Mo -2.84 -0.10 -3.23", "Mo 0.81 1.19 -5.34", "Mo -0.09 3.75 -5.34", "Mo 1.72 6.32 -5.37", "Mo -1.99 5.06 -3.24", "Mo 3.55 5.05 -3.23", "Mo -1.92 1.18 -5.36", "Mo -1.00 6.33 -5.35", "Mo -1.89 -2.67 -3.23", "Mo 2.61 7.61 -3.22", "Mo 1.72 -1.38 -5.34", "Mo 2.62 3.75 -5.34"]}, "run_times": ["the ground state of a slab in VASP, in PBEsol and then RPBE and then r²SCAN (67 atoms): 2,093 s on 16 vCPUs (AMD EPYC).", "a core hole of a slab in VASP, in PBEsol and then RPBE and then r²SCAN, 4 runs (67 atoms): 2,341 to 3,915 s each on 16 vCPUs (AMD EPYC, Intel Xeon)."]}